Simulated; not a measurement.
{"formula": "Cs3Sm3NpS8", "space_group": "R-3m", "property": "magnetic ground state among collinear orders", "method": {"name": "r²SCAN+rVV10", "program": "Our DFT code, and our DFT code for spin–orbit coupling", "known_error": "On compounds of Ce, Yb and the actinides in our tests, it told rightly whether a magnet has a net moment or is an antiferromagnet in 29 of 41, and gave moments to 30 of 43 that have no magnetic order."}, "notes": ["The moments are spins alone, and a site's is that within a sphere whose radius is about 0.4 of its atom's shortest bond.", "The values with spin–orbit coupling rest on a further run, with no atom moved and the spins started along c. All the others leave it out. A small change in an actinide's spin doesn't show that the coupling matters little.", "Sm is calculated as trivalent, with its 4f electrons held in the core, so their moment and levels are left out. Its PAW file is pslibrary's, regenerated with an added f projector that was set by agreement with VASP.", "Sm's empty 4f level may really lie below the conduction band, and narrow the gap.", "A partly filled 5f shell has several states in r²SCAN, and a calculation can end in one that is up to 0.1 eV per atom above the lowest, with another gap and another ranking of the magnetic orders.", "The moments on neptunium are the spins alone, without the orbital moment, which opposes the spin and is usually as large or larger. The real moments on neptunium, and their order, may be quite different, or they may vanish.", "r²SCAN puts the filled 5f levels of neptunium too high and the empty ones too low, so the real gap may be much wider than r²SCAN's.", "With spin–orbit coupling a gap in r²SCAN+rVV10 is usually too narrow, so it needn't be nearer the real one than the gap without.", "The nearest spins form triangles, whose three spins can't all be opposed. So a non-collinear order, which this search leaves out, may be lower."], "caution": "Some of these results are doubtful; see the notes after them.", "values": {"magnetic_order_without_4f_moments": "antiferromagnetic", "kind_of_order_is_decided_in_this_method": true, "net_moment_without_4f_moments_μB_per_formula_unit": 0.0, "site_moments_without_4f_moments_μB": {"Np": [2.95, -2.95]}, "with_spin_orbit": {"sizes_of_spin_moments_without_4f_moments_μB": {"Np": 2.78}}, "without_it_on_the_same_k_points": {"sizes_of_spin_moments_without_4f_moments_μB": {"Np": 2.94}}, "list_of_orders": [{"order": "the ground state's order (spins opposed in 2/3 of the Np–Np pairs at 8.18 Å and 2/3 at 9.42 Å)", "energy_meV_per_magnetic_atom": -185}, {"order": "spins opposed in 2/3 of the Np–Np pairs at 8.18 Å and 1/3 at 9.42 Å", "energy_meV_per_magnetic_atom": -185}, {"order": "parallel spins", "energy_meV_per_magnetic_atom": 0}, {"order": "spins opposed in none of the Np–Np pairs at 8.18 Å and all at 9.42 Å", "energy_meV_per_magnetic_atom": 0.0}]}, "structure": {"cell": {"a": 8.194, "c": 24.44}, "sites": [["Cs", "9d", 0.5, 0, 0.5], ["Sm", "9e", 0.5, 0, 0], ["Np", "3a", 0, 0, 0], ["S", "6c", 0, 0, 0.2718], ["S", "18h", 0.1613, 0.8387, 0.06]], "relaxed_in": "r²SCAN+rVV10", "starting_structure": "a calculated one from the Alexandria database"}, "ground_state": {"method": "r²SCAN+rVV10", "program": "Our DFT code, and our DFT code for spin–orbit coupling", "energy_above_hull_meV_per_atom": 0}, "notes_on_the_results": {"notes": ["By their coarse meshes of k-points, the list's energies can be several meV off.", "Spins are opposed in 2/3 of the Np–Np pairs at 8.19 Å and in 2/3 at 9.42 Å. The spins form alternating (012) layers, 6.1 Å apart. With its spins parallel, the net moment is 3.00 μB per formula unit, which counts the spin outside the spheres too.", "This is the lowest state found from six collinear starts. The list's distances and energies, per Np, are from rougher runs with fewer k-points, on the structure relaxed from parallel spins. With the two compared states relaxed and with the full k-points, this state lies 0.7 meV per Np below parallel spins. In the list, the states at 0 and 0.0 are metals.", "The starting structure's symmetry leaves electrons in a partly filled degenerate level, which this order's lower symmetry splits. Parallel spins weren't found with the same distortion, so the small difference between the two may hold more than a coupling of the spins.", "Spin–orbit coupling, which the search of orders leaves out, splits an f shell's levels by itself, so the real crystal may gain nothing by distorting.", "The list's differences are far larger than the final runs', so its states probably have other fillings of the orbitals, and those differences aren't couplings of the spins.", "The earlier builds can't add it with PAW files that hold 4f electrons in the core. The runs started from the ground state's moments, but not from its filling of the f orbitals, and may have ended in another. The two runs' gaps are 1.38 eV with the coupling and 1.55 eV without it, and the gap that is given adds that change to the ground state's own. The run with the coupling was started afresh, and also from the state without it. The starts ended within 0.1 meV per atom of each other, and the first is given."]}}